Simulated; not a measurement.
{"formula": "MgMnRh4Ga2", "space_group": "P4/mmm", "property": "magnetic moments under pressure", "method": {"name": "r²SCAN, from cells of slightly less and more volume with the shape and atoms relaxed, at 0 K", "program": "dft", "known_error": "In our tests of r²SCAN on three strongly magnetic metals, the net moment's fall with pressure was within 12% of the measured one in two of them, but three times too small in YFe₂, and in 29 crystals whose d ln m/d ln V was 1 or more, another meta-GGA found no magnetic order in half, and typically differed by a factor of two in the rest."}, "notes": ["The remaining notes are on the crystal's structure and ground state.", "r²SCAN can give a metal moments that are too large, or that the real one lacks, and can choose the wrong order."], "structure": {"cell": {"a": 4.267, "c": 6.04}, "sites": [["Mg", "1a", 0, 0, 0], ["Mn", "1d", 0.5, 0.5, 0.5], ["Rh", "4i", 0, 0.5, 0.2538], ["Ga", "1b", 0, 0, 0.5], ["Ga", "1c", 0.5, 0.5, 0]], "relaxed_in": "r²SCAN", "starting_structure": "a calculated one from the Open Quantum Materials Database"}, "values": {"log_moment_slope_with_log_volume": 0.47, "hydrostatic_bulk_modulus_GPa": 186}, "ground_state": {"method": "r²SCAN", "program": "dft", "energy_above_hull_meV_per_atom": 0, "magnetic_order": "antiferromagnetic"}, "notes_on_the_results": {"notes": ["With 2% less and more volume (steps of 0.02 in ln V), and the shape and atoms relaxed, in the same magnetic order, the pressure changes by +3.89 and −3.53 GPa, which is a bulk modulus of 186 GPa. Each 1% of volume changes a by 0.33% and c by 0.35%.", "The integral of the spin density's size, which is 0.58 μB per atom, changes by −0.94% when squeezed and by +0.92% when stretched, so d ln m/d ln V is 0.47."]}, "run_times": {"this_property": ["r²SCAN relaxation in a fixed cell, 6 runs (16 atoms, 384 k-points, spin-polarised): from 16 s (1 step) to 60 s (3 steps) on 16 vCPUs, summing to 3.8 min."]}}